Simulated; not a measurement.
{"formula": "CaAg", "space_group": "Pm-3m", "property": "orbital make-up of the electronic states", "method": {"name": "r²SCAN, with Löwdin's projections of the states", "program": "our DFT code", "known_error": "In our tests on 61 crystals, our DFT code and VASP agreed within 0.05 eV on a centre and 1 point on a share nine times in ten, but another choice of orbitals often changes a share by 10 to 60% of itself, and typically moves a centre by 0.1 eV, or by 0.3 for an early metal's d and 0.7 for a metal's p."}, "notes": ["Our DFT code projects the states on free atoms' orbitals, made orthogonal by Löwdin's method, and our own script averages over energy, so counts and shares are approximate.", "A shell's centre is the mean energy of the middle 80% of its filled states, over all its element's atoms, and its marks are the means around their 10% and 90% points. Its count includes its share of the bonds, so a formally empty shell has one too.", "Energies are from the Fermi level, and states are counted down to −12 eV. A shell may have gaps between its marks, so its centre is a mean and needn't be a level. Weight in a distant band can pull a mark far out, and the centre too.", "Densities of states are of both spins, and are converged to about 5%, except beside narrow peaks and in dips. Those at the Fermi level are averaged over about 0.1 eV, so beside a steep edge they take in its tail.", "The empty d shell of Ca is projected on for the shares, and not for the counts.", "The d shell of Ca is wide enough to take in part of the neighbours' states, so its weight at the Fermi level can be too high."], "caution": "Some of these results are doubtful; see the notes after them.", "values": {"filled_shells": {"Ag 4d": {"electrons_per_atom": 9.9, "centre_eV": -5.05, "lower_mark_eV": -5.3, "upper_mark_eV": -4.7}}, "states_at_the_fermi_level_per_eV_per_atom": 0.78, "mean_states_per_eV_per_atom_in_ranges_from_the_fermi_level": {"−1.5 to 0 eV": 0.35, "−0.3 to 0 eV": 0.67, "0 to 0.3 eV": 0.78, "0 to 1.5 eV": 0.62}, "shares_at_the_fermi_level_percent": {"Ca 3d": 54, "Ag 4d": 2, "the rest": 44}, "states_at_the_fermi_level_per_eV_per_atom_of_its_element": {"Ca 3d": 0.84, "Ag 4d": 0.03}}, "structure": {"cell": {"a": 3.686}, "sites": [["Ca", "1a", 0, 0, 0], ["Ag", "1b", 0.5, 0.5, 0.5]], "relaxed_in": "r²SCAN", "starting_structure": "a calculated one from the Alexandria database"}, "ground_state": {"method": "r²SCAN", "program": "our DFT code", "energy_above_hull_meV_per_atom": 30, "magnetic_order": "none"}, "notes_on_the_results": {"notes": ["Within 1.5 eV of the Fermi level the density of states, per eV and atom and averaged over about 0.1 eV, is highest (0.85) at +0.05 eV. Within 1.5 eV of the Fermi level it is lowest (0.22) at −1.20 eV.", "The rest of the states lies in shells that aren't named, such as most elements' outer s, or in no orbital, as between the atoms. At the Fermi level it is so large that the named shells are a poor description. Most metals' empty p shells aren't projected on, so their neighbours' counts and shares take in part of that weight.", "The remaining notes are on the crystal's structure and ground state.", "The crystal lies 30 meV per atom above another structure of this formula, one built by analogy with a form of SrAg, in space group Pnma.", "Another structure of this formula, a measured one (COD 1509163) in space group Cmcm, lies 29 meV per atom below the crystal."]}, "run_times": {"this_property": ["Our DFT code, r²SCAN single point with density of states, 2 runs (2 atoms, 10×10×10 k-mesh, 18×18×18 k-mesh for the density of states): 6 s each on 4 vCPUs (Intel Xeon).", "Of these, the runs added for the analysis of the shells (methods run: r²SCAN) used 24 vCPU-seconds.", "Of these, the runs added for the analysis of the Fermi level (methods run: r²SCAN) used 24 vCPU-seconds.", "A calculation may also rest on runs that weren't added for it."]}}